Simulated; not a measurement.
{"formula": "La2RhCu", "space_group": "Amm2", "property": "relaxed structure and formation energy", "method": {"name": "r²SCAN", "program": "dft", "known_error": "On alloys and other crystals with few anions or none in our tests, it missed measured formation enthalpies by 0.05 eV per atom and volumes by 1.5% on average. Its competing phases and elements may have used any of our builds. Put on one zero, their energies agreed within 0.13 meV per atom in nine of ten, but about one magnetic run in fifty ended in another state."}, "notes": ["A learned potential took the relaxation's first steps, and DFT finished it. No distortion of lower symmetry was looked for, except any that an order of spins or orbitals brings, so the crystal may be unstable against one.", "The hull is built from a list of measured and predicted phases of these elements, in the same method. Most of those were relaxed by a learned potential and then loosely by DFT, which in a few left the potential's cell as it was.", "In our tests the cohesive energies of 22 transition metals missed by 0.4 eV per atom on average, and a compound carries its elements' errors in proportion.", "The states at the Fermi level are averaged over about 0.1 eV.", "A label such as La1 counts that element's sites, in the structure's order.", "The formation energy is relative to double hcp La, fcc Rh and fcc Cu."], "caution": "Some of these results are doubtful; see the notes after them.", "structure": {"cell": {"a": 4.538, "b": 4.046, "c": 10.546}, "sites": [["La", "2a", 0, 0, 0], ["La", "2b", 0.5, 0, 0.2775], ["Rh", "2a", 0, 0, 0.7297], ["Cu", "2b", 0.5, 0, 0.57]], "relaxed_in": "r²SCAN", "before_relaxation": {"source": "a calculated one from the Open Quantum Materials Database", "space_group": "Amm2", "cell": {"a": 4.517, "b": 4.023, "c": 10.721}, "sites": [["La", "2a", 0, 0, 0], ["La", "2b", 0.5, 0, 0.2769], ["Rh", "2a", 0, 0, 0.7322], ["Cu", "2b", 0.5, 0, 0.5664]]}}, "values": {"formation_energy_eV_per_atom": -0.478, "energy_above_hull_meV_per_atom": 33, "cohesive_energy_eV_per_atom": 4.78, "band_gap_eV": 0.0, "states_at_fermi_level_per_eV_per_atom": 0.69, "unenhanced_sommerfeld_coefficient_mJ_per_K2_per_mol_of_atoms": 1.63, "density_g_per_cm3": 7.62, "volume_Å3_per_atom": 24.2, "magnetic_order": "none", "dimensions_of_bonding": 3, "is_polar": true, "nearest_neighbours_Å": {"Rh–Cu": 2.83, "La–Rh": 2.85, "La–Cu": 2.98}, "neighbours": {"La1": "3 Rh (1 at 2.85 and 2 at 3.16 Å), 4 Cu at 3.13 Å and 6 La (2 at 3.70 and 4 at 3.84 Å)", "La2": "3 Cu (2 at 2.98 and 1 at 3.09 Å), 4 Rh at 3.08 Å and 6 La (2 at 3.70 and 4 at 3.84 Å)", "Rh": "2 Cu at 2.83 Å and 7 La (1 at 2.85, 4 at 3.08 and 2 at 3.16 Å)", "Cu": "2 Rh at 2.83 Å and 7 La (2 at 2.98, 1 at 3.09 and 4 at 3.13 Å)"}, "lowest_mixture_of_other_formulas": [{"formula": "LaCu2", "space_group": "P6/mmm", "share_of_atoms": 0.375, "formation_energy_eV_per_atom": -0.195, "structure_is_from": "the Materials Project"}, {"formula": "La5Rh3", "space_group": "P-1", "share_of_atoms": 0.333, "formation_energy_eV_per_atom": -0.67, "structure_is_from": "Alexandria"}, {"formula": "La4Rh3", "space_group": "I-43d", "share_of_atoms": 0.292, "formation_energy_eV_per_atom": -0.736, "structure_is_from": "the Materials Project"}], "energy_above_that_mixture_meV_per_atom": 33}, "notes_on_the_results": {"notes": ["Another structure of this formula, one from Alexandria in space group P2_1/m, lies 17 meV per atom below the crystal. That structure has a formation energy of −0.495 eV per atom and 24.4 Å³ per atom, and is listed with 8 atoms in its primitive cell. On its own mesh of k-points, that structure's gap is zero in r²SCAN.", "No lower state came from starting with parallel or opposed spins."]}, "run_times": {"relaxation_and_ground_state": ["The learned potential PET-MAD, first guess at the structure, which DFT may not use (4 atoms): 9 s on 4 vCPUs (Intel Xeon).", "r²SCAN single point, 9 runs: from 11 s (4 atoms, 320 k-points, spin-polarised, light settings) to 48 s (8 atoms, 160 k-points, spin-polarised, light settings) on 4 vCPUs, summing to 3.1 min.", "r²SCAN single point, 2 runs (8 atoms, 192 k-points, spin-polarised, light settings): 12 s each on 16 vCPUs (AMD EPYC).", "r²SCAN relaxation (4 atoms, 420 k-points, 7 steps): 17 s on 4 vCPUs (AMD EPYC).", "r²SCAN relaxation (4 atoms, 2,352 k-points, 5 steps): 16 s on 16 vCPUs (AMD EPYC).", "r²SCAN single point with band energies (4 atoms, 480 k-points, bands at 358 k-points): 20 s on 4 vCPUs (AMD EPYC).", "Together these used 26 vCPU-minutes."]}}